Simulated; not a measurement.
{"formula": "Sc2Ti2SbAs", "space_group": "I4mm", "property": "orbital make-up of the electronic states", "method": {"name": "r²SCAN, with Löwdin's projections of the states", "program": "our DFT code", "known_error": "In our tests on 61 crystals, our DFT code and VASP agreed within 0.05 eV on a centre and 1 point on a share nine times in ten, but another choice of orbitals often changes a share by 10 to 60% of itself, and typically moves a centre by 0.1 eV, or by 0.3 for an early metal's d and 0.7 for a metal's p."}, "notes": ["Our DFT code projects the states on free atoms' orbitals, made orthogonal by Löwdin's method, and our own script averages over energy, so counts and shares are approximate.", "A shell's centre is the mean energy of the middle 80% of its filled states, over all its element's atoms, and its marks are the means around their 10% and 90% points. Its count includes its share of the bonds, so a formally empty shell has one too.", "Energies are from the Fermi level, and states are counted down to −17 eV. A shell may have gaps between its marks, so its centre is a mean and needn't be a level. Weight in a distant band can pull a mark far out, and the centre too.", "Densities of states are of both spins, and are converged to about 5%, except beside narrow peaks and in dips. Those at the Fermi level are averaged over about 0.1 eV, so beside a steep edge they take in its tail.", "The rest of the states lies in shells that aren't named, such as most elements' outer s, or in no orbital, as between the atoms. Most metals' empty p shells aren't projected on, so their neighbours' counts and shares take in part of that weight.", "The d shell of Sc is wide enough to take in part of the neighbours' states, so its weight in the filled states and at the Fermi level can be too high.", "These states are calculated without spin–orbit coupling, which would split Sb 5p.", "The remaining notes are on the crystal's structure and ground state.", "r²SCAN can give a metal moments that are too large, or that the real one lacks, and can choose the wrong order."], "caution": "The crystal's structure or ground state is in some doubt; see the notes after the results.", "structure": {"cell": {"a": 3.936, "c": 15.083}, "sites": [["Sc", "2a", 0, 0, 0], ["Sc", "2a", 0, 0, 0.3526], ["Ti", "4b", 0, 0.5, 0.1659], ["Sb", "2a", 0, 0, 0.8053], ["As", "2a", 0, 0, 0.5385]], "relaxed_in": "r²SCAN", "starting_structure": "a calculated one from the Open Quantum Materials Database"}, "values": {"filled_shells": {"Sc 3d": {"electrons_per_atom": 2.0, "centre_eV": -1.73, "lower_mark_eV": -5.8, "upper_mark_eV": -0.2}, "Ti 3d": {"electrons_per_atom": 3.0, "centre_eV": -1.51, "lower_mark_eV": -4.1, "upper_mark_eV": -0.3}, "Sb 5s": {"electrons_per_atom": 1.5, "centre_eV": -10.3, "lower_mark_eV": -10.9, "upper_mark_eV": -8.4}, "Sb 5p": {"electrons_per_atom": 3.9, "centre_eV": -3.56, "lower_mark_eV": -5.1, "upper_mark_eV": -2.0}, "As 4s": {"electrons_per_atom": 1.6, "centre_eV": -11.71, "lower_mark_eV": -12.2, "upper_mark_eV": -10.3}, "As 4p": {"electrons_per_atom": 4.0, "centre_eV": -3.76, "lower_mark_eV": -5.1, "upper_mark_eV": -2.5}}, "states_at_the_fermi_level_per_eV_per_atom": 0.56, "mean_states_per_eV_per_atom_in_ranges_from_the_fermi_level": {"−1.5 to 0 eV": 0.77, "−0.3 to 0 eV": 0.91, "0 to 0.3 eV": 0.63, "0 to 1.5 eV": 0.71}, "shares_at_the_fermi_level_percent": {"Sc 3d": 51, "Ti 3d": 38, "Sb 5p": 2, "As 4p": 1, "the rest": 8}, "states_at_the_fermi_level_per_eV_per_atom_of_its_element": {"Sc 3d": 0.85, "Ti 3d": 0.64, "Sb 5s": 0.004, "Sb 5p": 0.05, "As 4s": 0.004, "As 4p": 0.044}}, "ground_state": {"method": "r²SCAN", "program": "our DFT code", "energy_above_hull_meV_per_atom": 33, "magnetic_order": "antiferromagnetic"}, "notes_on_the_results": {"notes": ["Within 1.5 eV of the Fermi level the density of states, per eV and atom and averaged over about 0.1 eV, is highest (1.04) at the upper end of that range. Within 1.5 eV of the Fermi level it is lowest (0.48) at +0.70 eV.", "The remaining notes are on the crystal's structure and ground state.", "In its magnetic order, a distortion shifts atoms by up to 0.03 Å, which is averaged out in the structure that is given."]}, "run_times": {"this_property": ["Our DFT code, r²SCAN single point with density of states (24 atoms, 5×5×5 k-mesh, 9×9×9 k-mesh for the density of states, spin-polarised): 11 min on 16 vCPUs (AMD EPYC)."]}}